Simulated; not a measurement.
{"formula": "YAg3Ti4O12", "space_group": "Im-3", "property": "band gap", "method": {"name": "HSE06, without phonons or spin–orbit coupling", "program": "dft", "known_error": "In our tests HSE06 and r²SCAN disagreed on which magnets are half-metals, as on Co₂MnSi and Co₂FeSi, and we have no test of one spin's gap against measurement."}, "notes": ["HSE06 exaggerates a metal's splitting of the spins, and can make a half-metal of one that really has no such gap, or no moments.", "The calculation keeps the crystal's symmetry, so it could miss a gap that needs orbitals or charges to order, or atoms to pair.", "The remaining notes are on the crystal's structure and ground state.", "Without a U, r²SCAN can turn an insulating oxide or halide with moments into a metal.", "r²SCAN can give a metal moments that are too large, or that the real one lacks, and can choose the wrong order."], "values": {"band_gap_eV": 0.0, "gap_of_one_spin_eV": 2.75, "sizes_of_the_largest_moments_within_atomic_spheres_μB": {"Ag": 0.34}}, "structure": {"cell": {"a": 7.594}, "sites": [["Ag", "6b", 0, 0.5, 0.5], ["Y", "2a", 0, 0, 0], ["Ti", "8c", 0.25, 0.25, 0.25], ["O", "24g", 0, 0.1917, 0.2805]], "relaxed_in": "r²SCAN", "starting_structure": "a calculated one from the Open Quantum Materials Database"}, "ground_state": {"method": "r²SCAN", "program": "dft", "energy_above_hull_meV_per_atom": 44, "band_gap_eV": 0.0, "magnetic_order": "ferromagnetic"}, "notes_on_the_results": {"notes": ["It is a half-metal in HSE06: the majority spin has a gap of 2.75 eV, with the Fermi level about 1.1 eV above the gap's lower edge.", "In r²SCAN it is a half-metal too.", "The remaining notes are on the crystal's structure and ground state.", "The ground state's Fermi level lies about 0.4 eV below a gap of about 0.8 eV, with 2 holes between them for every 20 atoms."]}, "run_times": {"this_property": ["HSE06 single point with band energies, 2 runs (20 atoms, 4×4×4 k-mesh, bands at 3 k-points, spin-polarised): 52 to 58 s each on 16 vCPUs (AMD EPYC).", "PBEsol+U single point, 2 runs (20 atoms, 3×3×3 k-mesh, spin-polarised): 6 to 9 s each on 4 vCPUs (AMD EPYC).", "PBEsol+U search for the lowest filling of the orbitals (20 atoms, 3×3×3 k-mesh, spin-polarised, light settings): 7 s on 4 vCPUs (AMD EPYC).", "Together these used 31 vCPU-minutes."]}}